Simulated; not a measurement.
{"formula": "Ba3ScSb2O9", "space_group": "P-3m1", "property": "optical response and colour of a metal", "method": {"name": "r²SCAN", "program": "dft", "known_error": "In our tests on 21 metals, its reflectance near 633 nm missed the measured one by 4 percentage points in the median, but by 19 to 28 in copper, TiN and AuAl₂, and in an earlier test by 38 in VN."}, "notes": ["The spectrum is that of independent particles, without local fields or spin–orbit coupling. The free electrons' damping isn't calculated, but taken as 0.1 eV. The transitions between bands are smeared by 0.1 eV, and their lifetimes, which would smooth peaks and dips, are left out.", "A reflectance is a flat surface's at normal incidence, and the colour is that of its mirror reflection in daylight. They and ε are means over polarisations. The film is free-standing and has that mean ε, and the sunlight is AM1.5G. The sphere is far smaller than the wavelength, and a value for a range is a mean over photon energy.", "The lowest plasmon is taken as the first energy at which ε₁ rises through zero with an ε₂ under 2, or under 5 if that zero is sharp. The strongest peak of energy loss can lie far higher."], "caution": "The crystal's structure or ground state is in some doubt; see the notes after the results.", "structure": {"cell": {"a": 5.879, "c": 7.192}, "sites": [["Ba", "1a", 0, 0, 0], ["Ba", "2d", "1/3", "2/3", 0.3335], ["Sc", "1b", 0, 0, 0.5], ["Sb", "2d", "1/3", "2/3", 0.8271], ["O", "3e", 0.5, 0, 0], ["O", "6i", 0.1701, 0.8299, 0.669]], "relaxed_in": "r²SCAN", "starting_structure": "a calculated one from the Alexandria database"}, "values": {"unscreened_plasma_energy_of_free_electrons_eV": 2.06, "least_unscreened_plasma_energy_over_polarisations_eV": 0.78, "polarisation_of_plasmon_and_onset": "across c", "lowest_plasmon_eV": 1.11, "interband_onset_eV": 1.73, "width_of_clear_window_above_plasmon_eV": 0.62, "reflectance_percent": {"450 nm": 12, "550 nm": 10, "633 nm": 13, "650 nm": 14}, "permittivity_at_633_nm": {"ε1": 3.8, "ε2": 1.7}, "interband_ε2": {"0.5 eV": 0.0, "0.75 eV": 0.0, "1 eV": 0.0, "1.25 eV": 0.0, "1.5 eV": 0.2, "2 eV": 1.6, "3 eV": 0.71, "5 eV": 1.0}, "colour_CIELAB": {"L*": 40, "a*": 4, "b*": -3, "C*": 5}, "sunlight_absorbed_by_an_opaque_piece_percent": 81, "daylight_through_a_10_nm_film_percent": 87, "width_of_hyperbolic_range_eV": 0.67, "absorption_of_a_small_sphere_in_water_um2_per_um3": {"400 to 700 nm": 4.5, "700 to 1350 nm": 3.3}, "mean_interband_ε2_from_800_to_2500_nm": 0.03}, "ground_state": {"method": "r²SCAN", "program": "dft", "energy_above_hull_meV_per_atom": 60, "magnetic_order": "none"}, "notes_on_the_results": {"notes": ["The free electrons' plasma energy is 2.06 eV (2.5 across c and 0.8 along c). The plasmon is given for light polarised across c, where the crystal conducts best. With the transitions between bands, the lowest plasmon lies at 1.11 eV, where that polarisation's ε₁ rises through zero and ε₂, with the free electrons' part, is 0.44. By axis, the lowest plasmons are: 1.11 eV across c and 0.33 eV along c.", "Up to 8 eV, the mean ε₂ of the transitions between bands has local peaks of 1.7 at 1.9 eV, 1.7 at 4.0 eV and 4.3 at 6.5 eV. For light polarised across c, the ε₂ of the transitions between bands first reaches 1 at 1.73 eV. It stays under 1 from the plasmon up to 1.73 eV, which is a clear window of 0.62 eV.", "At 633 nm, depending on the polarisation, it reflects 11% across c and 16% along c, a contrast of 5 points.", "Between 0.5 and 5 eV, a small sphere of it in water absorbs with its most prominent peak at 0.85 eV, where its cross-section for each volume is 62 μm² per μm³ and ε is −3.5 + 0.98i for the polarisation that absorbs most. The sphere's plasmon needs ε₁ near −3.5 and a small ε₂.", "From 0.38 eV to 1.05 eV the crystal is hyperbolic: ε₁ is negative for one polarisation and positive for another, and in both larger in size than ε₂. The loss matters least at 0.65 eV, where ε is −9.3 + 2.2i across c and 3.8 + 0.22i along c. Its lower end is set by the positive ε₁, and just beyond it ε is 0.97 + 1.1i along c. Its upper end is set by the negative ε₁, and just beyond it ε is −0.49 + 0.51i across c.", "The remaining notes are on the crystal's structure and ground state.", "The ground state's Fermi level lies about 1.7 eV above a gap of about 1.4 eV, with 1 electron between them for every 15 atoms.", "By the formula's charges, its Sb has a partly filled s shell, so in the real crystal those ions may split into two valences and open a gap. In our tests BaBiO₃, SrBiO₃ and BiO₂ were metals with one Bi site, but had gaps in lower forms with two."]}, "run_times": {"this_property": ["r²SCAN single point with independent-particle optics (15 atoms, 288 k-points, 150 bands, k·p interpolation between the k-points): 75 s on 4 vCPUs (AMD EPYC)."]}}